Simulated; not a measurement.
{"formula": "MgAgGa4", "space_group": "F-43m", "property": "Bader charges", "method": {"name": "r²SCAN, with Bader's analysis of the density", "program": "our DFT code", "known_error": "In our tests on over 100 crystals, our DFT code's and VASP's mean charges of an element differed by 0.01 e in the median, and by about 0.3 e at most, in perchlorates, where our DFT code's match a calculation with all the electrons."}, "notes": ["A Bader charge is not an oxidation state: in a salt it's usually smaller, and in an alloy it also counts how the atoms share the space.", "Our own script averages the atoms' charges, and gives any maximum of the density on a bond between two like atoms of a non-metal or metalloid to those atoms.", "Electrons between the atoms, as in an electride, count as an atom's unless the density has a maximum there."], "values": {"mean_charges_e": {"Mg": 1.54, "Ag": -0.17, "Ga": -0.34}, "mean_basin_volumes_Å3": {"Mg": 7.5, "Ag": 22.1, "Ga": 20.2}}, "structure": {"cell": {"a": 7.62}, "sites": [["Mg", "4a", 0, 0, 0], ["Ag", "4c", 0.25, 0.25, 0.25], ["Ga", "16e", 0.625, 0.625, 0.625]], "relaxed_in": "r²SCAN", "starting_structure": "a calculated one from the Alexandria database"}, "ground_state": {"method": "r²SCAN", "program": "our DFT code", "energy_above_hull_meV_per_atom": 186, "magnetic_order": "none"}, "run_times": {"this_property": ["Our DFT code, r²SCAN single point with Bader charges (6 atoms, 9×9×9 k-mesh): 13 s on 4 vCPUs (Intel Xeon)."]}}